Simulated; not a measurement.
{"formula": "BaLaAg2", "space_group": "Pmn2_1", "property": "electric field gradients and quadrupole couplings", "method": {"name": "r²SCAN", "program": "dft", "known_error": "In our tests on 74 crystals, 83 quadrupole couplings of various elements lay typically 10% from the measured ones, and within 25% four times in five, though small ones can be far off."}, "notes": ["The gradients are for atoms at rest. Vzz is the tensor's principal value of largest size. A coupling is the size of eQVzz/h, for the isotope's tabulated quadrupole moment Q (Stone, IAEA, INDC(NDS)-0833, 2021). A site's number counts its element's sites in the structure's order."], "caution": "Some of these results are doubtful; see the notes after them.", "values": {"sites": {"Ba": {"Vzz_1e21_V_per_m2": -7.03, "asymmetry": 0.78, "isotope": "137Ba", "quadrupole_coupling_size_MHz": 40.1, "highest_NQR_line_MHz": 22.0}, "La": {"Vzz_1e21_V_per_m2": 9.17, "asymmetry": 0.04, "Vzz_axis": "at 79° to its shortest bond (to Ag)", "isotope": "139La", "quadrupole_coupling_size_MHz": 45.7, "highest_NQR_line_MHz": 9.78}, "Ag1": {"Vzz_1e21_V_per_m2": -8.27, "asymmetry": 0.52}, "Ag2": {"Vzz_1e21_V_per_m2": -5.49, "asymmetry": 0.94}}}, "structure": {"cell": {"a": 5.038, "b": 8.246, "c": 6.168}, "sites": [["Ba", "2a", 0, 0.0672, 0], ["La", "2a", 0, 0.5611, 0.2184], ["Ag", "2a", 0, 0.2462, 0.4958], ["Ag", "2a", 0, 0.6863, 0.7277]], "relaxed_in": "r²SCAN", "starting_structure": "a calculated one from the Open Quantum Materials Database"}, "ground_state": {"method": "r²SCAN", "program": "dft", "energy_above_hull_meV_per_atom": 33, "magnetic_order": "none"}, "notes_on_the_results": {"notes": ["Among the atoms of La, Vzz lies along 2 different directions.", "At Ba, Ag1 and Ag2, a coarser mesh of k-points may change the gradient by up to a quarter, or by 0.04 × 10²¹ V/m² where it is small.", "Where the asymmetry is near 1, Vzz's sign and axis say little.", "The remaining notes are on the crystal's structure and ground state.", "Another structure of this formula, one from Alexandria in space group P4/mmm, lies 10 meV per atom below the crystal."]}, "run_times": {"this_property": ["r²SCAN single point with electric field gradients, 2 runs (8 atoms): 19 s (756 k-points) and 42 s (1,512 k-points) on 16 vCPUs (AMD EPYC)."]}}